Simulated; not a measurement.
{"fragment": "SiCl4", "formula": "SiCl4", "covered_by": "CO*, 12 in the cell, or 9.6 a nm²", "face": "tetragonal WSi₂(112)", "about": "Part of a network of reactions for the thermal atomic layer deposition of WSi2 on itself. The slab was cut from the crystal at rev-vdW-DF2's lattice (a = 3.226, c = 7.858 Å), and is 8.4 Å thick, with its lowest 57% of atoms held and Si outermost. In rev-vdW-DF2 it had the lowest surface energy of 19 endings of 9 low-index faces that aren't polar, each in its smallest cell, at chemical potentials midway between those of the film's equilibria with its two neighbouring solids. In rev-vdW-DF2's tests of this slab with Cl, CO and an adatom, a finer k-mesh than the energies' moved an energy of adsorption by up to 0.005 eV (0.3%), a wider cell (where the site was the same) by 0.04 eV (2.4%), and more held layers by 0.09 eV (5.5%), where the percentages are of those energies' mean size. Its outer atoms shift off their symmetric places, in patterns that lie within 0.02 eV a cell of one another. The film is taken to be this form of the crystal, though it may grow in another, or be amorphous.", "method": "Plane-wave PAW DFT in our DFT code. rev-vdW-DF2 made the structures and vibrations, from starts that learned potentials proposed, and r²SCAN+rVV10, optB88-vdW and RPBE are single points on those structures. optB88-vdW is close kin to rev-vdW-DF2, so their agreement shows little. RPBE has no dispersion, so it binds large fragments too weakly, to the slab and to each other. A star marks what is adsorbed. Energies are electronic, with no zero-point energy unless they say so. PET-MAD ran with D3 dispersion. The slab is W24Si60, with its lowest 48 atoms held, in a cell of 1.24 nm² by 30 Å, with a dipole correction. Its k-mesh is 2×2 shifted for structures and 3×3 for energies, which are extrapolated from a Gaussian smearing of 0.2 eV. Each energy had a search for lower electronic states. rev-vdW-DF2's also tested for a magnet, and the other methods have spin only where it found one. In a bond or a structure the slab's atoms are marked (s) and the layer's (l), and z is from the slab's highest atom under the layer alone. Atoms count as bonded within 1.22 times the sum of their covalent radii plus 0.1 Å, and hollows of different stacking aren't told apart. Wavenumbers are with the slab held still, so by the reduced mass the stretch of a bond to one of its atoms is too low, by up to about half where that atom is much the lighter. The layer is held still too, so the stretch of a heavy atom's bond to one of its light atoms can be several times too low. The layer's copies are spectators, and whatever the equation names is added to them. Every structure has that same count, which stay whole on the slab but are arranged anew, and its energy is taken against the layer alone, as its own search arranged it, which needn't be the lowest way. What is added can squeeze the spectators into the rest of a small cell, which can cost more than on a wide face at this coverage. Only a metal atom that is added, bare or in a complex, may bond to spectators, and not if one of its ligands is their like. Any other bond to one counts as another species, and so as another step. Whether such a layer would form, or last at a process's temperature, isn't tested here.", "the_layer_alone_in_rev-vdW-DF2": {"copies_by_their_bonds": {"C to 2 Si": 5, "C to 1 W": 3, "C to 1 Si and 1 W": 3, "C to 1 Si": 1}, "it_rebuilds_the_face": "It moves atoms of the slab by up to about 1.7 Å."}, "known_errors": ["Against 9 binding energies of H, O and small molecules on Ru, Rh and Ir, derived from measurements, the mean absolute error was 0.33 eV (29% of the mean size) in rev-vdW-DF2, 0.49 (43%) in r²SCAN+rVV10, 0.33 (29%) in optB88-vdW and 0.29 (25%) in RPBE. In rev-vdW-DF2, all of them were too strong. RPBE's error is mostly that of NH₃ and two alkanes, which it binds too weakly or not at all. In rev-vdW-DF2, 7 differences between them of over 0.2 eV (0.61 on average) were 25% off, and 100% had the right sign. So rev-vdW-DF2 missed our pass mark (0.2 eV and 25%, with differences under 50% off and 85% right in sign). Trends between faces are barely tested. No measured case had a halogen, a precursor or a large ligand, or was on Mo or a compound.", "That check is of clean faces. Among spectators only two values were checked, water's binding among O on Ru and CO's barrier to burning among O on Rh (with 0.44 of a layer, against the measured 0.5), and the mean absolute error was 0.18 eV (20% of the mean size) in rev-vdW-DF2, 0.33 (37%) in r²SCAN+rVV10, 0.18 (21%) in optB88-vdW and 0.27 (30%) in RPBE. These are too few for a pass.", "A lower arrangement may exist. A fragment that is no step's reactant has seldom had such a start.", "Of 161 random states and tops on covered faces, a search twice as long from another seed found one lower by over 0.1 eV for 29 (18%), by 1.12 eV at most, and only a higher one for 25. It found one for 1 of the 2 that had none.", "In 14 random cases with no spin in the narrower cells, VASP's r²SCAN+rVV10 gave the saddles' heights over their two ends within 0.008 eV of this program's on average (1.0% of their mean size), and 0.04 eV at worst."], "search": "The learned potential PET-MAD relaxed 112 starts, and then 96 changes to the lowest. The starts brought the free molecule down onto the layer or into a hole in it, or took its poses from the clean face, so a lower form may lie behind a barrier. Some were set aside, as two spectators came within bonding distance (23 starts); one of the slab's atoms left its site (19 starts). Another learned potential relaxed the lowest again. DFT relaxed 6 of the proposed structures.", "reaction": "SiCl4(g) → SiCl4*", "its_energy_eV": {"covered": {"rev-vdW-DF2": -0.43, "r²SCAN+rVV10": -0.48, "optB88-vdW": -0.59, "RPBE": 0.19, "range": "0.78 eV, 185% of their mean size (0.16 eV without RPBE)", "signs": "differ, but only by RPBE's"}, "clean": {"rev-vdW-DF2": -0.41, "r²SCAN+rVV10": -0.43, "optB88-vdW": -0.52, "RPBE": 0.23}}, "rise_from_the_clean_face_eV": {"rev-vdW-DF2": -0.02, "r²SCAN+rVV10": -0.05, "optB88-vdW": -0.07, "RPBE": -0.04, "range": "0.05 eV, of values near zero (0.05 eV without RPBE)", "signs": "too near zero to tell"}, "in_rev-vdW-DF2": {"bonded": "no bond to the slab", "bonded_on_the_clean_face": "no bond to the slab", "bonds_to_the_slab_Å": "none, and the nearest contact is 3.27 Å", "own_bonds_Å": {"Cl1–Si2": 2.03, "Si2–Cl3": 2.03, "Si2–Cl4": 2.06, "Si2–Cl5": 2.03}, "bader_charge_e": 0.04, "bader_charges_e": {"Cl1": -0.7, "Si2": 2.87, "Cl3": -0.71, "Cl4": -0.71, "Cl5": -0.7}, "work_function_eV": {"the_layer_alone": 5.87, "with_it": 5.68}, "wavenumbers_cm-1": "12 16 27 38 40 47 140 143 205 208 210 395 563 597 597", "to_the_nearest_spectators_Å": ["Cl4–O(l) 3.25", "Cl4–O(l) 3.37", "Cl1–O(l) 3.40"], "structure_Å": "Cl1 0.00 0.00 4.17; Si2 -1.88 0.68 4.54; Cl3 -2.48 0.09 6.39; Cl4 -3.16 -0.14 3.16; Cl5 -1.94 2.70 4.41; O(l) -1.16 1.59 1.27; O(l) -5.69 0.41 1.01; O(l) 2.30 1.63 2.26"}, "doubts": ["Some of these results are doubtful; see the notes after them."], "notes_on_the_results": {"doubts": ["SiCl4*, with the layer, moves an atom of the slab by about 1.69 Å, so it doesn't simply lie on the face as that was cut.", "The layer itself may not last. In rev-vdW-DF2 a structure of it in which one of the slab's atoms left its site lay 1.03 eV lower, and was set aside."]}, "run_times": ["a search for a fragment's layers with the learned potential PET-MAD (140 atoms): 8,206 s on 16 vCPUs (AMD EPYC).", "anneals by molecular dynamics, and relaxations with a learned potential, and not DFT (108 atoms): 87 s on one shared H100.", "relaxations with a learned potential, and not DFT, 2 runs (108 to 113 atoms): 1 to 2 s each on one shared H100.", "rev-vdW-DF2 relaxation of a slab in our DFT code, 11 runs (108 to 113 atoms): 170 to 639 s each on 16 vCPUs (AMD EPYC, Intel Xeon).", "rev-vdW-DF2 single point on a slab in our DFT code, with a search for lower electronic states, 6 runs (108 to 113 atoms): 22 to 514 s each on 16 vCPUs (AMD EPYC, Intel Xeon).", "a search for a fragment's poses with the learned potential PET-MAD (89 atoms): 364 s on 16 vCPUs (AMD EPYC).", "a search for a fragment's poses among spectators with the learned potential PET-MAD (113 atoms): 1,036 s on 16 vCPUs (Intel Xeon).", "r²SCAN+rVV10 single point on a slab in our DFT code, with a search for lower electronic states, 3 runs (108 to 113 atoms): 153 to 336 s each on 16 vCPUs (AMD EPYC, Intel Xeon).", "optB88-vdW single point on a slab in our DFT code, with a search for lower electronic states, 3 runs (108 to 113 atoms): 45 to 158 s each on 16 vCPUs (AMD EPYC, Intel Xeon).", "RPBE single point on a slab in our DFT code, with a search for lower electronic states, 3 runs (108 to 113 atoms): 48 to 104 s each on 16 vCPUs (AMD EPYC, Intel Xeon).", "rev-vdW-DF2 force constants of an adsorbate by finite differences in our DFT code (113 atoms): 652 s on 16 vCPUs (AMD EPYC)."]}